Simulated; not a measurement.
{"formula": "KF", "space_group": "Fm-3m", "property": "the elastic constants, and the bulk, shear and Young's moduli", "method": {"name": "small strains, starting from the crystal as relaxed in rev-vdW-DF2", "program": "VASP 6.6.1", "run_in": "rev-vdW-DF2", "as_run": ["VASP strained the relaxed crystal, in rev-vdW-DF2."], "in_general": "The cell is strained slightly along each independent direction, its atoms are relaxed, and the elastic constants are read from the stresses, in the ground state's own method and magnetic order. The moduli are Hill's means for a dense polycrystal at 0 K. They say how a perfect crystal gives at first, and nothing of when it yields or breaks. Our DFT code, VASP or ABINIT gives the forces and stresses, and our own scripts fit the constants to them. Outside our DFT code they also relax the atoms, and they correct VASP's stress for its cutoff."}, "notes": ["VASP strained the relaxed crystal, in rev-vdW-DF2."], "values": {"bulk_modulus_in_GPa": 33, "shear_modulus_in_GPa": 18, "Young's_modulus_in_GPa": 47}, "structure": {"cell": {"a": 5.335}, "sites": [["K", "4a", 0, 0, 0], ["F", "4b", 0.5, 0.5, 0.5]], "relaxed_in": "rev-vdW-DF2", "starting_structure": "a measured one from the Crystallography Open Database"}, "notes_on_the_results": {"notes": ["Elastic constants in GPa (atoms relaxed under strains of about 1%): C₁₁ = 73.6, C₁₂ = 12.7, C₄₄ = 13.0.", "A polycrystal, by Hill's mean: bulk modulus 33.0 GPa, shear modulus 18.4 GPa, Young's modulus 46.6 GPa, Poisson's ratio 0.26."]}, "run_times": {"this_calculation": ["The learned potential PET-OMat, finite-difference Hessian to precondition DFT's relaxation, 2 runs (2 atoms): 1 s each on 4 vCPUs (AMD EPYC).", "VASP, rev-vdW-DF2 relaxation in a fixed cell for the elastic constants, 2 runs (2 atoms, 8×8×8 k-mesh, 1 step): 17 to 20 s each on 16 vCPUs (AMD EPYC).", "Together these used 10 vCPU-minutes."]}}